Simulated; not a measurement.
{"formula": "Ni7Ir2Cu2", "space_group": "P-1", "property": "plasma frequency and Fermi velocity", "method": {"name": "r²SCAN", "program": "The DFT code and BoltzTraP2 26.3.1", "known_error": "In our tests on 28 metals, its plasma frequencies missed the measured ones by 13% in the median and were mostly too high, most of all in the magnets Fe and FeSn, at 1.7 and 2.6 times the measured."}, "notes": ["BoltzTraP2 interpolated the bands from 6993 irreducible k-points. The sums over the Fermi surface are at 300 K, without spin–orbit coupling. The plasma frequency is Drude's, unscreened. All electrons are taken to have one mean free path λ, which isn't calculated. Correlations that make electrons heavier are left out.", "These are the figures of the magnetic order that is given, and can change much with that order.", "The remaining notes are on the crystal's structure and ground state.", "r²SCAN can give a metal moments that are too large, or that the real one lacks, and can choose the wrong order."], "structure": {"cell": {"a": 4.381, "b": 5.643, "c": 5.698, "alpha": 107.73, "beta": 97.01, "gamma": 104.88}, "sites": [["Ni", "1a", 0, 0, 0], ["Ni", "2i", 0.1818, 0.735, 0.6427], ["Ni", "2i", 0.2739, 0.0862, 0.4567], ["Ni", "2i", 0.4617, 0.8245, 0.0952], ["Ir", "2i", 0.3636, 0.4504, 0.2729], ["Cu", "2i", 0.0831, 0.3564, 0.8143]], "relaxed_in": "r²SCAN", "starting_structure": "a calculated one from the Alexandria database"}, "values": {"plasma_frequency_eV": 3.38, "rms_fermi_velocity_1e5_m_per_s": 2.34, "resistivity_times_mean_free_path_1e-16_ohm_m2": 13.0, "lowest_plasma_frequency_eV": 2.79, "highest_plasma_frequency_eV": 3.8, "resistivity_times_mean_free_path_along_best_axis_1e-16_ohm_m2": 11.4, "resistivity_times_mean_free_path_along_worst_axis_1e-16_ohm_m2": 15.9, "spin_polarisation_of_current_percent": 46}, "ground_state": {"method": "r²SCAN", "program": "dft", "energy_above_hull_meV_per_atom": 52, "magnetic_order": "ferromagnetic"}, "notes_on_the_results": {"notes": ["The plasma frequency is 3.80 eV at 8° from [110], 3.48 at 12° from [1−10] and 2.79 at 8° from the normal to the ab plane, with a root mean square of 3.38.", "The resistivity times λ is 11.4 × 10⁻¹⁶ Ω m² at 14° from [110], 12.4 at 16° from a and 15.9 at 8° from the normal to the ab plane, with a harmonic mean of 13.0.", "The mean plasma frequency is 2.89 eV for the majority spin and 1.76 eV for the minority spin, which add in squares. In these sums the two spins have 0.21 and 0.71 states per eV and atom, with root-mean-square velocities of 4.14 and 1.39 × 10⁵ m/s. With one relaxation time, the current's spin polarisation is 46%, in favour of the majority spin."]}, "run_times": {"this_property": ["r²SCAN single point with band energies, 33 runs (11 atoms, 768 k-points, spin-polarised): from 40 s (bands at 300 k-points) to 2.7 min (bands at 320 k-points) on 16 vCPUs, summing to 50 min.", "BoltzTraP2, band interpolation and Boltzmann transport, 3 runs (11 atoms): from 18 s (18 bands, 309 irreducible k-points) to 43 s (19 bands, 2,354 irreducible k-points) on 4 vCPUs (AMD EPYC), summing to 83 s.", "BoltzTraP2, band interpolation and Boltzmann transport (11 atoms, 19 bands, 6,993 irreducible k-points): 89 s on 32 vCPUs (AMD EPYC).", "Together these used 14 vCPU-hours."]}}